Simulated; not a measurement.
{"step": "Rh(CH2CHCH2)(CO)2* → Rh(CO)2* + CH2CHCH2*", "face": "Rh(111)", "about": "Part of a network of reactions for the thermal atomic layer deposition of Rh on itself. The slab was cut from the crystal at rev-vdW-DF2's lattice (a = 3.811 Å), and is 6.6 Å thick, with its lowest 50% of atoms held. In rev-vdW-DF2's tests of this slab with Cl, CO and an adatom, a finer k-mesh than the energies' moved an energy of adsorption by up to 0.01 eV (0.6%), a wider cell (where the site was the same) by 0.04 eV (2.1%), and more held layers by 0.06 eV (3.0%), where the percentages are of those energies' mean size. The clean slab has no moment in rev-vdW-DF2, but r²SCAN+rVV10 has a magnetic state that is 3 meV an atom lower, which isn't used.", "method": "Plane-wave PAW DFT in our DFT code. rev-vdW-DF2 made the structures and vibrations, from starts that learned potentials proposed, and r²SCAN+rVV10, optB88-vdW and RPBE are single points on those structures. optB88-vdW is close kin to rev-vdW-DF2, so their agreement shows little, and RPBE has no dispersion, so it binds large fragments too weakly. A star marks what is adsorbed. Each fragment is alone in its cell on a clean face, where a film that grows is crowded and rough. Energies are electronic, with no zero-point energy unless they say so. The slab is Rh64, with its lowest 32 atoms held, in a cell of 1.01 nm² by 25 Å, with a dipole correction. Its k-mesh is 2×2 shifted for structures and 3×3 shifted for energies, which are extrapolated from a Gaussian smearing of 0.2 eV. Each energy had a search for lower electronic states. rev-vdW-DF2's also tested for a magnet, and the other methods have spin only where it found one. Wavenumbers are with the slab held still, so by the reduced mass the stretch of a bond to one of its atoms is too low, by up to about half where that atom is much the lighter. Reactants and products are each at their lowest found, and apart, from runs that aren't among those timed here. For a metal complex that any cycle doses, a whole silane, H2, O2, O3 and N2O, that is only among the forms in which it lands from the gas. Free molecules and solids were relaxed in rev-vdW-DF2 too, in cells and meshes of their own, and each method has one cutoff for them and the slab. Atoms count as bonded within 1.22 times the sum of their covalent radii plus 0.1 Å, and hollows of different stacking aren't told apart.", "search": "The learned potential PET-MAD began 64 scans, and refined the lowest, which it also tried at 24 other places. Another learned potential climbed from 32 copies of the lowest tops. DFT tried 1 of the lowest paths, and a lower one may exist. Moves between sites and conformers are taken to be faster than the step. One calculator jumped between all these structures, which is the likely cause of any warning on its trajectory's energy.", "known_errors": ["Against 15 barriers of small molecules on Ru, Rh, Ir and NiAl, derived from measurements (three are those of functionals that match molecular beams, one of them RPBE), the mean absolute error was 0.41 eV (46% of the mean size) in rev-vdW-DF2, 0.50 (55%) in r²SCAN+rVV10, 0.35 (39%) in optB88-vdW and 0.16 (18%) in RPBE. On average rev-vdW-DF2 put the 7 from the gas 0.56 eV (77%) too low, the 5 splittings on the surface 0.29 eV (31%) too low and the 3 recombinations 0.28 eV (22%) too high. In rev-vdW-DF2, 29 differences between them of over 0.2 eV (0.87 on average) were 58% off, and 86% had the right sign. So rev-vdW-DF2 missed our pass mark (0.2 eV and 25%, with differences under 50% off and 85% right in sign). RPBE met it. Trends between faces are barely tested. No measured case had a halogen, a precursor or a large ligand, or was on Mo or a silicide.", "In all 26 whole reactions that were checked against tabulated enthalpies (of metal halides, carbonyls and RuO₄), all four methods put the way from the gaseous precursor to the film too far uphill, by a mean 1.6 to 1.9 eV a molecule (47% to 57% of the mean size). Their spread doesn't show this error, and how it's shared among the steps is unknown.", "A random 162 steps were searched again on PET-MAD alone, about three times as hard and from another seed. In rev-vdW-DF2 its top was over 0.1 eV lower (about 14% of a typical barrier) in 24, and that much higher in 11. Only 10 of the lower ones were converged saddles that lead to the products, and those were at most 0.5 eV lower.", "As a test of the program alone, VASP made r²SCAN+rVV10 single points on the same structures for 1099 steps of smaller fragments without spin. Its barriers differed from our DFT code's by a mean 0.004 eV (0.6% of their mean size), and by at most 0.03."], "outcome": "The top is a saddle that was converged on DFT's forces, with a negative curvature along its mode. DFT relaxations from its two sides gave the structures before and after it. Those could stop at 0.05 eV/Å, so either may be a shelf and no true minimum. It's the highest point of a path of several stages, not all of which DFT followed.", "top_above_the_reactants_eV": {"rev-vdW-DF2": 0.53, "r²SCAN+rVV10": 0.5, "optB88-vdW": 0.61, "RPBE": 0.93, "range": "0.43 eV, 67% of their mean size (0.11 eV without RPBE)"}, "top_above_the_free_molecule_eV": {"rev-vdW-DF2": -2.73, "r²SCAN+rVV10": -3.28, "optB88-vdW": -2.64, "RPBE": -0.7, "range": "2.58 eV, 110% of their mean size (0.64 eV without RPBE)", "signs": "agree"}, "reaction_energy_eV": {"rev-vdW-DF2": -0.18, "r²SCAN+rVV10": -0.3, "optB88-vdW": -0.08, "RPBE": 0.23, "range": "0.53 eV, 268% of their mean size (0.22 eV without RPBE)", "signs": "differ, but only by RPBE's"}, "rates": {"about": "By transition-state theory, at kT/h over the highest in free energy of the top and the two sides, with no tunnelling, diffusion or count of equivalent paths. Where two fragments meet, a constant is per site, and is to be multiplied by both coverages. The adsorbate's atoms vibrate harmonically on a rigid slab, with imaginary modes and those under 50 cm⁻¹ raised to that, which understates the entropy of what is loosely bound.", "°C": [200, 300, 400], "forward": {"rev-vdW-DF2_zero_point_change_to_the_top_eV": -0.1, "rev-vdW-DF2_prefactor_over_the_top_at_300_°C_per_s": "1.5e+12", "log10_rate_constant_per_s": {"rev-vdW-DF2": [7.6, 8.4, 9.0], "r²SCAN+rVV10": [7.9, 8.7, 9.2], "optB88-vdW": [6.8, 7.8, 8.4], "RPBE": [3.4, 4.9, 6.0], "range": [4.5, 3.8, 3.2], "range_without_RPBE": [1.1, 0.9, 0.8]}}, "backward": {"rev-vdW-DF2_zero_point_change_to_the_top_eV": -0.06, "rev-vdW-DF2_prefactor_over_the_top_at_300_°C_per_s": "4.7e+12", "log10_rate_constant_per_s": {"rev-vdW-DF2": [5.7, 6.9, 7.8], "r²SCAN+rVV10": [4.7, 6.1, 7.1], "optB88-vdW": [5.9, 7.1, 7.9], "RPBE": [5.8, 7.0, 7.9], "range": [1.2, 1.0, 0.8], "range_without_RPBE": [1.2, 1.0, 0.8]}}, "from_the_gas": {"about": "Of an ideal gas that is trapped at every collision, and then either leaves or takes this step, on 15 sites a nm².", "collisions_per_site_and_s_at_10_Pa": [5700.0, 5200.0, 4800.0], "log10_chance_per_collision": {"rev-vdW-DF2": [0.0, 0.0, 0.0], "r²SCAN+rVV10": [0.0, 0.0, 0.0], "optB88-vdW": [0.0, 0.0, 0.0], "RPBE": [0.0, -0.2, -0.7], "range": [0.0, 0.2, 0.7], "range_without_RPBE": [0.0, 0.0, 0.0]}}}, "in_rev-vdW-DF2": {"apart": {"Rh(CH2CHCH2)(CO)2*": "Rh to 3 Rh; C to 1 Rh (×2)", "Rh(CO)2*": "Rh to 3 Rh; C to 1 Rh; C to 3 Rh", "CH2CHCH2*": "C to 1 Rh (×3)"}, "along_the_path": {"before": {"eV_against_the_top_on_the_structures_mesh": -0.02, "parting_Rh1–C2_Å": 2.11, "bonded": "Rh to 3 Rh; C to 2 Rh; H to 1 Rh; C to 1 Rh (×3)"}, "top": {"eV_against_the_top_on_the_structures_mesh": 0.0, "parting_Rh1–C2_Å": 2.2, "bonded": "Rh to 4 Rh; C to 1 Rh (×5)"}, "after": {"eV_against_the_top_on_the_structures_mesh": -0.38, "parting_Rh1–C2_Å": 3.43, "bonded": "Rh to 3 Rh; C to 1 Rh (×5)"}}, "at_the_top": {"bonds_to_the_slab_Å": {"Rh1–Rh(s)": [2.5, 2.62, 2.75, 3.11], "C2–Rh(s)": [2.5], "C5–Rh(s)": [2.27], "C7–Rh(s)": [2.11], "C10–Rh(s)": [1.95], "C12–Rh(s)": [1.97]}, "own_bonds_Å": {"Rh1–C2": 2.2, "C2–C5": 1.45, "C5–C7": 1.46, "Rh1–C10": 2.0, "C10–O11": 1.18, "Rh1–C12": 2.07, "C12–O13": 1.18}, "bader_charge_e": -0.4, "bader_charges_e": {"Rh1": 0.29, "C2": -0.17, "C5": -0.09, "C7": -0.09, "C10": 0.84, "O11": -1.09, "C12": 0.82, "O13": -1.09}, "work_function_eV": {"clean": 5.43, "with_it": 5.11}, "d_band_centre_of_the_bonded_atoms_when_clean_eV": -1.77, "largest_move_of_a_slab_atom_Å": 0.28, "wavenumbers_cm-1": "66i 46 68 76 94 105 173 181 201 210 252 314 340 375 392 405 417 424 452 514 584 633 893 920 947 972 975 1147 1182 1278 1365 1398 1789 1821 2619 2728 2943 3028 3042", "structure_Å": "Rh1 0.00 0.00 2.07; C2 0.20 2.10 2.71; H3 -0.73 2.52 3.12; H4 0.71 1.40 3.44; C5 1.12 3.04 2.12; H6 2.18 2.68 2.11; C7 0.98 4.49 2.13; H8 1.87 5.02 2.52; H9 0.04 4.87 2.55; C10 -1.98 0.25 1.97; O11 -2.72 0.31 2.88; C12 -0.04 -2.06 2.23; O13 -0.04 -2.76 3.18; Rh(s) -0.13 -2.07 0.26; Rh(s) -1.64 0.29 0.05; Rh(s) -0.11 2.54 0.27; Rh(s) 1.27 0.24 -0.07; Rh(s) 1.17 4.93 0.08"}}, "notes_on_the_results": {"doubts": ["Rh(CO)2* has a ligand that touches its Rh only by another atom than the usual C, which is 2.59 Å away."]}, "run_times": ["a search for a fragment's poses with the learned potential PET-MAD (77 atoms): 1,433 s on 16 vCPUs (AMD EPYC).", "a search for a step's saddles with the learned potential PET-MAD (77 atoms): 3,201 s on 16 vCPUs (AMD EPYC).", "rev-vdW-DF2 search for a saddle and its ends in our DFT code, with the learned potential PET-MAD choosing the steps (77 atoms): 982 s on 16 vCPUs (AMD EPYC).", "rev-vdW-DF2 relaxation of a slab in our DFT code (64 atoms): 27 s on 16 vCPUs (AMD EPYC).", "rev-vdW-DF2 single point on a slab in our DFT code, with a search for lower electronic states, 3 runs (64 to 77 atoms): 18 to 435 s each on 16 vCPUs (AMD EPYC).", "r²SCAN+rVV10 single point on a slab in our DFT code, with a search for lower electronic states, 2 runs (64 to 77 atoms): 101 to 209 s each on 16 vCPUs (AMD EPYC).", "optB88-vdW single point on a slab in our DFT code, with a search for lower electronic states, 2 runs (64 to 77 atoms): 40 to 85 s each on 16 vCPUs (AMD EPYC).", "RPBE single point on a slab in our DFT code, with a search for lower electronic states, 2 runs (64 to 77 atoms): 29 to 55 s each on 16 vCPUs (AMD EPYC).", "searches for saddles and their ends with a learned potential, and not DFT (77 atoms): 8 s on one shared H100.", "rev-vdW-DF2 force constants of an adsorbate by finite differences in our DFT code, 3 runs (77 atoms): 494 to 675 s each on 16 vCPUs (AMD EPYC)."]}